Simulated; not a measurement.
{"formula": "La2MgFeO6", "space_group": "C2/m", "property": "band gap", "method": {"name": "HSE06, without phonons or spin–orbit coupling", "program": "dft", "known_error": "In our tests on 44 magnetic insulators of 3d metals, HSE06 missed the measured gap, mostly an edge of absorption, by 0.7 eV on average, and was usually too wide."}, "notes": ["Whether the gap is direct is judged in the zone of the magnetic cell, which is twice as large as the crystal's primitive cell and folds its bands.", "The remaining notes are on the crystal's structure and ground state.", "r²SCAN+U can choose the wrong magnetic order, or give one to a crystal that really has none."], "caution": "The crystal's structure or ground state is in some doubt; see the notes after the results.", "values": {"band_gap_eV": 2.31, "gap_type": "indirect, but nearly direct", "least_direct_gap_eV": 2.33, "sizes_of_the_largest_moments_within_atomic_spheres_μB": {"Fe": 3.29, "O": 0.12}}, "structure": {"cell": {"a": 9.618, "b": 5.406, "c": 5.503, "beta": 123.24}, "sites": [["La", "4i", 0.2472, 0, 0.7437], ["Mg", "2a", 0, 0, 0], ["Fe", "2d", 0, 0.5, 0.5], ["O", "4i", 0.2471, 0, 0.1685], ["O", "8j", 0.0422, 0.2588, 0.3063]], "relaxed_in": "r²SCAN+U (U = 2.5 eV on Fe)", "starting_structure": "a calculated one from the Materials Project"}, "ground_state": {"method": "r²SCAN+U", "program": "dft", "energy_above_hull_meV_per_atom": 15, "band_gap_eV": 1.11, "magnetic_order": "antiferromagnetic"}, "notes_on_the_results": {"notes": ["The remaining notes are on the crystal's structure and ground state.", "The crystal's relaxation began in space group P-1 with 10 atoms in the primitive cell, and ended within 0.03 Å of the higher symmetry of space group C2/m.", "In rougher runs, whose k-points may differ, another magnetic order lies only 1.8 meV per Fe above the one that is given, and has a gap in r²SCAN+U that is about 0.3 eV narrower."]}, "run_times": {"this_property": ["HSE06 single point with band energies (20 atoms, 32 k-points, bands at 6 k-points, spin-polarised): 42 s on 16 vCPUs (AMD EPYC)."]}}